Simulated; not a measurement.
{"formula": "MgGeWO6", "space_group": "P-31c", "property": "relaxed structure and formation energy", "method": {"name": "r²SCAN", "program": "dft", "known_error": "On oxides and halides in our tests, it missed measured formation enthalpies by 0.07 eV per atom and volumes by 1% on average. Its competing phases and elements may have used any of our builds. Put on one zero, their energies agreed within 0.13 meV per atom in nine of ten, but about one magnetic run in fifty ended in another state."}, "notes": ["A learned potential took the relaxation's first steps, and DFT finished it. No distortion of lower symmetry was looked for, except any that an order of spins or orbitals brings, so the crystal may be unstable against one.", "The values with spin–orbit coupling rest on a further run, with no atom moved. All the others leave it out.", "The hull is built from a list of measured and predicted phases of these elements, in the same method. Most of those were relaxed by a learned potential and then loosely by DFT, which in a few left the potential's cell as it was.", "In our tests the cohesive energies of 22 transition metals missed by 0.4 eV per atom on average, and a compound carries its elements' errors in proportion.", "Our list of phases has no other structure of this formula, so none was compared.", "The gap in r²SCAN is typically 20 to 30% too narrow, by our tests."], "structure": {"cell": {"a": 4.969, "c": 9.044}, "sites": [["Mg", "2b", 0, 0, 0], ["Ge", "2c", "1/3", "2/3", 0.25], ["W", "2d", "2/3", "1/3", 0.25], ["O", "12i", 0.0044, 0.3596, 0.1355]], "relaxed_in": "r²SCAN", "before_relaxation": {"source": "a calculated one from the Alexandria database", "space_group": "P-31c", "cell": {"a": 5.05, "c": 9.188}, "sites": [["Mg", "2b", 0, 0, 0], ["Ge", "2c", "1/3", "2/3", 0.25], ["W", "2d", "2/3", "1/3", 0.25], ["O", "12i", 0.0049, 0.359, 0.1354]]}}, "values": {"formation_energy_eV_per_atom": -2.249, "energy_above_hull_meV_per_atom": 127, "cohesive_energy_eV_per_atom": 5.65, "band_gap_eV": 2.89, "gap_is_direct": false, "least_direct_gap_eV": 2.94, "density_g_per_cm3": 6.47, "volume_Å3_per_atom": 10.74, "magnetic_order": "none", "formation_energy_with_spin_orbit_eV_per_atom": -2.243, "band_gap_with_spin_orbit_eV": 2.87, "least_direct_gap_with_spin_orbit_eV": 2.92, "dimensions_of_bonding": 3, "is_polar": false, "nearest_neighbours_Å": {"Ge–O": 1.89, "W–O": 1.92, "Mg–O": 2.16}, "neighbours": {"Mg": "6 O at 2.16 Å [MgO₆ octahedron]", "Ge": "6 O at 1.89 Å [GeO₆ octahedron, angles 83 to 93°]", "W": "6 O at 1.92 Å [WO₆ octahedron, angles 82 to 94°]", "O": "1 Ge at 1.89 Å, 1 W at 1.92 Å (Ge–O–W 98°) and 1 Mg at 2.16 Å"}, "shortest_distances_of_other_pairs_Å": {"Ge–W": 2.87, "Mg–Ge": 3.65, "Mg–W": 3.65}, "lowest_mixture_of_other_formulas": [{"formula": "MgWO4", "space_group": "P2/c", "share_of_atoms": 0.667, "formation_energy_eV_per_atom": -2.655, "structure_is_from": "the Materials Project"}, {"formula": "GeO2", "space_group": "P4_2/mnm", "share_of_atoms": 0.333, "formation_energy_eV_per_atom": -1.818, "structure_is_from": "the Materials Project"}], "energy_above_that_mixture_meV_per_atom": 127}, "notes_on_the_results": {"notes": ["Through its 6 O, Mg shares corners with 6 Ge and 6 W. Through its 6 O, Ge shares edges with 3 W, and corners with 6 Mg. Through its 6 O, W shares edges with 3 Ge, and corners with 6 Mg.", "The formation energy is relative to hcp Mg, diamond Ge, bcc W and O₂ molecules.", "No moments survive from a start with parallel spins.", "The band gap is indirect, from a point near k = (0.19, 0, 0) to Γ. At their nearest, the two edges' k-points lie 0.28 Å⁻¹ apart. The least direct gap lies at Γ. Here k is in the reciprocal axes of the conventional cell."]}, "run_times": {"relaxation_and_ground_state": ["The learned potential PET-MAD, first guess at the structure, which DFT may not use (18 atoms): 15 s on 4 vCPUs (AMD EPYC).", "r²SCAN single point, 3 runs (18 atoms): from 4 s (48 k-points) to 13 s (256 k-points) on 4 vCPUs (AMD EPYC), summing to 28 s.", "r²SCAN relaxation (18 atoms, 75 k-points, 4 steps): 9 s on 4 vCPUs (AMD EPYC).", "r²SCAN single point with band energies, 3 runs (18 atoms, 75 k-points): from 9 s (bands at 8 k-points) to 14 s (bands at 55 k-points) on 4 vCPUs (AMD EPYC), summing to 33 s.", "r²SCAN+SOC single point with band energies (18 atoms, 48 k-points, bands at 9 k-points): 10 s on 16 vCPUs (AMD EPYC).", "Together these used 8.3 vCPU-minutes."]}}